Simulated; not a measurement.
{"formula": "Ag2ScInS4", "space_group": "I-4", "property": "piezoelectric response", "method": {"name": "r²SCAN, from the Berry phases and stresses of strained cells, the Born charges and the vibrations at Γ, at 0 K", "program": "dft", "known_error": "In our tests of r²SCAN on three crystals like wurtzite, d₃₃ was 2 to 20% from the measured one, and a soft crystal's coefficients, or those whose electrons' and atoms' parts largely cancel, can be much further off."}, "notes": ["The coefficients are the independent ones of one domain, in Voigt's notation, with x along a and y in the plane of a and b. e is for a held strain, and d for a free crystal. Both change sign in the inverted crystal.", "The remaining notes are on the crystal's structure and ground state.", "r²SCAN puts Cu's and Ag's filled d levels too high, so such a compound's gap is typically 0.6 to 1.1 eV too narrow, and can close."], "values": {"largest_longitudinal_e_C_per_m2": 0.29, "largest_longitudinal_d_pC_per_N": 9.0, "largest_shear_d_pC_per_N": 17.5, "size_of_hydrostatic_d_pC_per_N": 0.0, "largest_longitudinal_g_mV_m_per_N": 106, "largest_thickness_coupling_k2_percent": 1.2, "largest_shear_thickness_coupling_k2_percent": 5.7, "largest_clamped_film_e31f_C_per_m2": 0.34, "largest_harvesting_figure_GPa": 1.4, "e_C_per_m2": {"e14": 0.27, "e15": -0.01, "e31": -0.01, "e36": 0.2}, "d_pC_per_N": {"d14": 17.5, "d15": -0.7, "d31": -0.8, "d36": 11.4}, "elastic_constants_GPa": {"C11": 67.7, "C12": 53.7, "C13": 55.1, "C33": 70.6, "C44": 15.4, "C66": 17.7, "C16": -0.2}}, "structure": {"cell": {"a": 5.837, "c": 11.459}, "sites": [["Ag", "2a", 0, 0, 0], ["Ag", "2c", 0, 0.5, 0.25], ["Sc", "2b", 0, 0, 0.5], ["In", "2d", 0, 0.5, 0.75], ["S", "8g", 0.2352, 0.2489, 0.6241]], "relaxed_in": "r²SCAN", "starting_structure": "a calculated one from the Alexandria database"}, "ground_state": {"method": "r²SCAN", "program": "dft", "energy_above_hull_meV_per_atom": 75, "magnetic_order": "none"}, "notes_on_the_results": {"notes": ["The longitudinal e is largest in size along (x, y, z) = (0.58, 0.58, 0.58), at +0.29 C/m². Of that, −0.72 comes from the electrons with the atoms held, and +1.01 from the atoms' shifts.", "A plate's most nearly longitudinal thickness vibration has a coupling k² of up to 1.2%, with the plate's normal along (x, y, z) = (0.57, 0.60, 0.57). Along it, the static permittivity with the cell held is 9.1, and the stiffness against stretching is 81 GPa. A shear thickness vibration's k² is up to 5.7%, with the normal along (x, y, z) = (0.71, 0.71, 0.00). Its motion is along (x, y, z) = (0.00, 0.00, 1.00), with an e of 0.27 C/m² in size and a stiffness at zero field of 15.4 GPa. The static permittivity along that normal is 8.9.", "In a film that its substrate holds in the plane, the transverse coefficient e₃₁,f, which is the charge on its faces for a stretch in the plane, is up to 0.34 C/m² in size, with the film's normal along (x, y, z) = (0.58, 0.58, 0.58). With that normal, e₃₁,f is −0.34 C/m² for a stretch along (x, y, z) = (−0.44, −0.38, 0.81), against −0.29 for one across that. Of the −0.34, +0.79 comes from the electrons with the atoms held, and −1.13 from the atoms' shifts. The harvesting figure e₃₁,f²/ε is up to 1.4 GPa, with the normal along (x, y, z) = (0.56, 0.59, 0.58), where the film's relative permittivity is 9.2.", "In size, the largest longitudinal d is 9.0 pC/N, along (x, y, z) = (0.56, 0.60, 0.58). The largest voltage coefficient g of a plate with electrodes on its faces, which is d over the free crystal's permittivity, both along its normal, is 106 mV m/N, along (x, y, z) = (0.56, 0.60, 0.57). The largest shear coefficient of any cut is 17.5 pC/N in size, with the field along a, and the shear in the plane normal to the field. The crystal isn't polar, so an equal pressure on all sides gives no polarisation."]}, "run_times": {"this_property": ["r²SCAN DFPT Γ-point phonons, permittivity and Born charges with their ground state (8 atoms, 75 k-points, further k-points of its own for the field's response): 32 s on 16 vCPUs (Intel Xeon).", "r²SCAN single point with Berry-phase polarisation, 5 runs (8 atoms, 5×5×5 k-mesh): 19 to 40 s each on 4 vCPUs (Intel Xeon), summing to 2.5 min.", "Together these used 18 vCPU-minutes."]}}